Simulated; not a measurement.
{"formula": "Cu2Co(AsO4)2", "space_group": "P-1", "property": "Bader charges", "method": {"name": "r²SCAN+U (U = 3 eV on Cu and 2.3 eV on Co), with Bader's analysis of the density", "program": "our DFT code", "known_error": "In our tests on over 100 crystals, our DFT code's and VASP's mean charges of an element differed by 0.01 e in the median, and by about 0.3 e at most, in perchlorates, where our DFT code's match a calculation with all the electrons."}, "notes": ["Sites are numbered by element in the order of the structure's list, and are given only where an element's atoms differ by 0.05 e or more.", "A Bader charge is not an oxidation state: in a salt it's usually smaller, and in an alloy it also counts how the atoms share the space.", "Our own script averages the atoms' charges, and gives any maximum of the density on a bond between two like atoms of a non-metal or metalloid to those atoms.", "The remaining notes are on the crystal's structure and ground state.", "In our tests on ten oxides and oxychlorides of divalent Cu, the gap in r²SCAN with a U missed measured ones by 0.4 eV on average, and was from 1.0 too narrow to 0.4 too wide.", "r²SCAN+U can choose the wrong magnetic order, or give one to a crystal that really has none.", "Where Cu is beyond divalent, the gap and the moments can be false: r²SCAN with a U gave both to LaCuO₃, whose films are paramagnetic metals (Wang et al., arXiv:2504.07369, 2025)."], "structure": {"cell": {"a": 5.115, "b": 5.421, "c": 6.342, "alpha": 71.51, "beta": 86.19, "gamma": 67.83}, "sites": [["Cu", "2i", 0.2753, 0.2148, 0.3222], ["Co", "1a", 0, 0, 0], ["As", "2i", 0.3583, 0.363, 0.778], ["O", "2i", 0.1354, 0.6879, 0.6494], ["O", "2i", 0.2298, 0.2147, 0.0219], ["O", "2i", 0.3194, 0.6388, 0.176], ["O", "2i", 0.3706, 0.1396, 0.6332]], "relaxed_in": "r²SCAN+U (U = 3 eV on Cu and 2.3 eV on Co)", "starting_structure": "a calculated one from the Open Quantum Materials Database"}, "values": {"mean_charges_e": {"Cu": 1.31, "Co": 1.45, "As": 2.81, "O": -1.21}, "charges_of_unlike_sites_e": {"O1": -1.18, "O2": -1.23, "O3": -1.23, "O4": -1.2}, "mean_basin_volumes_Å3": {"Cu": 10.1, "Co": 11.4, "As": 7.5, "O": 13.5}}, "ground_state": {"method": "r²SCAN+U", "program": "our DFT code", "energy_above_hull_meV_per_atom": 30, "magnetic_order": "antiferromagnetic"}, "run_times": {"this_property": ["Our DFT code, r²SCAN+U single point with Bader charges (26 atoms, 160 k-points, spin-polarised): 1.8 min on 16 vCPUs (AMD EPYC)."]}}